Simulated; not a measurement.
{"formula": "Cr3Se2S2", "space_group": "C2/m", "property": "orbital make-up of the electronic states", "method": {"name": "r²SCAN, with Löwdin's projections of the states", "program": "our DFT code", "known_error": "In our tests on 61 crystals, our DFT code and VASP agreed within 0.05 eV on a centre and 1 point on a share nine times in ten, but another choice of orbitals often changes a share by 10 to 60% of itself, and typically moves a centre by 0.1 eV, or by 0.3 for an early metal's d and 0.7 for a metal's p."}, "notes": ["Our DFT code projects the states on free atoms' orbitals, made orthogonal by Löwdin's method, and our own script averages over energy, so counts and shares are approximate.", "A shell's centre is the mean energy of the middle 80% of its filled states, over all its element's atoms, and its marks are the means around their 10% and 90% points. Its count includes its share of the bonds, so a formally empty shell has one too.", "Energies are from the Fermi level, and states are counted down to −17 eV. A shell may have gaps between its marks, so its centre is a mean and needn't be a level. Weight in a distant band can pull a mark far out, and the centre too.", "Densities of states are of both spins, and are converged to about 5%, except beside narrow peaks and in dips. Those at the Fermi level are averaged over about 0.1 eV, so beside a steep edge they take in its tail.", "The rest of the states lies in shells that aren't named, such as most elements' outer s, or in no orbital, as between the atoms. Most metals' empty p shells aren't projected on, so their neighbours' counts and shares take in part of that weight.", "These states are calculated without spin–orbit coupling, which would split Se 4p.", "The remaining notes are on the crystal's structure and ground state.", "Without a U, r²SCAN can turn an insulating sulfide or selenide with moments into a metal, as r²SCAN did GaV₄S₈ in our tests, though most such metals had no gap in HSE06 either.", "r²SCAN can give a metal moments that are too large, or that the real one lacks, and can choose the wrong order.", "r²SCAN's large moments on Cr made several metals' volumes over 5% too large in our tests."], "values": {"filled_shells": {"Cr 3d": {"electrons_per_atom": 4.7, "centre_eV": -2.88, "lower_mark_eV": -5.7, "upper_mark_eV": -1.3}, "Se 4p": {"electrons_per_atom": 4.6, "centre_eV": -3.77, "lower_mark_eV": -5.8, "upper_mark_eV": -1.8}, "S 3p": {"electrons_per_atom": 4.8, "centre_eV": -4.47, "lower_mark_eV": -6.3, "upper_mark_eV": -2.2}}, "states_at_the_fermi_level_per_eV_per_atom": 0.2, "mean_states_per_eV_per_atom_in_ranges_from_the_fermi_level": {"−1.5 to 0 eV": 0.29, "−0.3 to 0 eV": 0.15, "0 to 0.3 eV": 0.34, "0 to 1.5 eV": 0.56}, "shares_at_the_fermi_level_percent": {"Cr 3d": 57, "Se 4p": 18, "S 3p": 16, "the rest": 9}, "states_at_the_fermi_level_per_eV_per_atom_of_its_element": {"Cr 3d": 0.26, "Se 4p": 0.12, "S 3p": 0.11}}, "structure": {"cell": {"a": 12.873, "b": 3.54, "c": 6.263, "beta": 115.18}, "sites": [["Cr", "2a", 0, 0, 0], ["Cr", "4i", 0.2613, 0, 0.2671], ["Se", "4i", 0.1223, 0, 0.4565], ["S", "4i", 0.364, 0, 0.0121]], "relaxed_in": "r²SCAN", "starting_structure": "a calculated one from the Open Quantum Materials Database"}, "ground_state": {"method": "r²SCAN", "program": "our DFT code", "energy_above_hull_meV_per_atom": 16, "magnetic_order": "ferromagnetic"}, "notes_on_the_results": {"notes": ["Within 1.5 eV of the Fermi level the density of states, per eV and atom and averaged over about 0.1 eV, is highest (0.98) at the upper end of that range. Within 1.5 eV of the Fermi level it is lowest (0.13) at −0.90 eV.", "The remaining notes are on the crystal's structure and ground state.", "Another structure of this formula, one from Alexandria in space group C2/m too but with its atoms arranged differently, lies 16 meV per atom below the crystal."]}, "run_times": {"this_property": ["Our DFT code, r²SCAN single point with density of states (7 atoms, 726 k-points, 4,332-point k-mesh for the density of states, spin-polarised): 89 s on 16 vCPUs (AMD EPYC)."]}}